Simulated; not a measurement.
{"formula": "Na2SrVO(PO4)2", "space_group": "Pnma", "property": "effective masses", "method": {"name": "r²SCAN+U without spin–orbit coupling or phonons, as the bare bands' conductivity masses, averaged over each edge's carriers at 300 K", "program": "The DFT code and BoltzTraP2 26.3.1"}, "notes": ["A carrier's mass is the harmonic mean over directions.", "The distance to the next band is the least at one k-point, among the states within 0.1 eV of the edge.", "A density-of-states mass is that of one band with both spins which would hold as many carriers.", "The moments are held in their order, which a real crystal may have lost at 300 K. Another order, even of nearly the same energy, can halve or double a heavy mass.", "Values are capped at 50 mₑ. A heavier mass is only rough, and the interpolation's noise can make it far too light.", "These masses can depend strongly on the U, and with the same U two codes differed by a quarter in one of our tests. Real carriers in such a crystal may hop as small polarons, which are left out.", "Coordinates of k are in the reciprocal axes of the conventional cell.", "The remaining notes are on the crystal's structure and ground state.", "r²SCAN+U can choose the wrong magnetic order, or give one to a crystal that really has none.", "A U can give moments to a compound with one d electron that really has none, as it does the metal SrVO₃, and VO₂, whose ions really pair."], "caution": "Some of these results are doubtful; see the notes after them.", "values": {"electron_mass_mₑ": 20, "electron_masses_by_direction_mₑ": {"along b": 8.1, "along c": 44, "along a": "over 50"}, "electron_density_of_states_mass_mₑ": 14, "effective_density_of_conduction_states_at_300_K_per_cm3": 1.3e+21, "conduction_bottom_at": "zone-boundary point k = (0, 0.5, 0.5)", "distance_to_the_next_conduction_band_of_its_spin_eV": 0.0, "distance_to_the_conduction_bottom_of_the_other_spin_eV": 0.77, "hole_mass_mₑ": 19, "hole_masses_by_direction_mₑ": {"along b": 11, "along a": 19, "along c": "over 50"}, "hole_density_of_states_mass_mₑ": 9.9, "effective_density_of_valence_states_at_300_K_per_cm3": 7.8e+20, "valence_top_at": "near k = (0.33, 0, 0)", "distance_to_the_next_valence_band_of_its_spin_eV": 0.0, "distance_to_the_valence_top_of_the_other_spin_eV": 1.05}, "structure": {"cell": {"a": 10.631, "b": 6.619, "c": 10.264}, "sites": [["Na", "8d", 0.2169, 0, 0.1358], ["Sr", "4c", 0.0571, 0.25, 0.4026], ["V", "4c", 0.0281, 0.25, 0.8109], ["P", "4c", 0.315, 0.25, 0.9165], ["P", "4c", 0.413, 0.25, 0.3688], ["O", "4c", 0.1033, 0.25, 0.6742], ["O", "4c", 0.1703, 0.25, 0.9324], ["O", "4c", 0.2844, 0.25, 0.3007], ["O", "4c", 0.3521, 0.25, 0.7713], ["O", "4c", 0.4014, 0.25, 0.5176], ["O", "8d", 0.0076, 0.564, 0.8203], ["O", "8d", 0.1319, 0.5657, 0.4867]], "relaxed_in": "r²SCAN+U (U = 1 eV on V)", "starting_structure": "a calculated one from the Materials Project"}, "ground_state": {"method": "r²SCAN+U", "program": "dft", "energy_above_hull_meV_per_atom": 0, "magnetic_order": "ferromagnetic", "kind_of_order_is_decided_in_this_method": false}, "notes_on_the_results": {"notes": ["Electrons, whose edge lies at the zone-boundary point k = (0, 0.5, 0.5): 8.10 mₑ along b, 44.1 along c and 150 along a, with a harmonic mean of 19.7. Their density-of-states mass, that of one band with both spins which would hold as many carriers as all their valleys do, is 14.0 mₑ. Two bands of one spin meet at the edge, to within 5 meV. The other spin's edge lies about 0.77 eV higher.", "Holes, whose edge lies at a point near k = (0.33, 0, 0): 10.8 mₑ along b, 18.7 along a and 100 along c, with a harmonic mean of 19.2. Their density-of-states mass, that of one band with both spins which would hold as many carriers as all their valleys do, is 9.91 mₑ. At the edge's own wavevector, the next band of its spin lies 0.03 eV lower. Among the states within 0.1 eV of the edge, that vertical distance falls to zero. The other spin's edge lies about 1.05 eV lower.", "The gap of these bands, 2.35 eV, is well under HSE06's, 4.04, but HSE06 can overstate the gaps of such compounds, so either may be the nearer.", "The remaining notes are on the crystal's structure and ground state.", "The magnetic order is undecided, since the lowest states are too close to rank with confidence."], "on_the_method": {"known_error": "We have no test on magnets or on bands as narrow as its electrons' and holes', whose masses depend strongly on the functional and the U, and whose real carriers often hop as small polarons."}}, "run_times": {"this_property": ["r²SCAN+U single point with band energies, 8 runs (60 atoms, 54 k-points, spin-polarised): from 38 s (bands at 2 k-points) to 4.7 min (bands at 160 k-points) on 16 vCPUs (AMD EPYC), summing to 23 min.", "BoltzTraP2, band interpolation and Boltzmann transport (60 atoms, 12 bands, 112 irreducible k-points): 3 s on 4 vCPUs (AMD EPYC).", "Together these used 6.2 vCPU-hours."]}}